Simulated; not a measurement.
{"formula": "Rb2Li4BiSb", "space_group": "Pmm2", "property": "electric field gradients and quadrupole couplings", "method": {"name": "r²SCAN+rVV10", "program": "dft", "known_error": "In our tests on 74 crystals, 83 quadrupole couplings of various elements lay typically 10% from the measured ones, and within 25% four times in five, though small ones can be far off."}, "notes": ["The gradients are for atoms at rest. Vzz is the tensor's principal value of largest size. A coupling is the size of eQVzz/h, for the isotope's tabulated quadrupole moment Q (Stone, IAEA, INDC(NDS)-0833, 2021, and for Bi arXiv:2503.19488). A site's number counts its element's sites in the structure's order. The gradients are calculated with harder PAW data than usual, which can change the gradients at elements other than Bi by about a tenth.", "Spin–orbit coupling is left out, which can move the gradients at and beside Bi and Sb. In our tests it moved some heavy elements' by next to nothing, and Bi's in Bi₂Se₃ by over half.", "The remaining notes are on the crystal's structure and ground state.", "Without spin–orbit coupling, the gap in r²SCAN+rVV10 of a compound of Pb, Bi or Po can be far wider than the real one, as it is in PbTe and Bi₂Te₃.", "With spin–orbit coupling a gap in r²SCAN+rVV10 is usually too narrow, so it needn't be nearer the real one than the gap without."], "caution": "Some of these results are doubtful; see the notes after them.", "values": {"sites": {"Rb1": {"Vzz_1e21_V_per_m2": -1.87, "asymmetry": 0.94, "isotope": "87Rb", "quadrupole_coupling_size_MHz": 6.03, "highest_NQR_line_MHz": 3.43}, "Rb2": {"Vzz_1e21_V_per_m2": -2.02, "asymmetry": 0.74, "isotope": "87Rb", "quadrupole_coupling_size_MHz": 6.53, "highest_NQR_line_MHz": 3.55}, "Li1": {"Vzz_1e21_V_per_m2": 0.23, "asymmetry": 0.09, "isotope": "7Li", "quadrupole_coupling_size_MHz": 0.227, "highest_NQR_line_MHz": 0.114}, "Li2": {"Vzz_1e21_V_per_m2": 0.23, "asymmetry": 0.1, "isotope": "7Li", "quadrupole_coupling_size_MHz": 0.224, "highest_NQR_line_MHz": 0.112}, "Bi": {"Vzz_1e21_V_per_m2": 18.5, "asymmetry": 0.56, "Vzz_axis": "along c", "isotope": "209Bi", "quadrupole_coupling_size_MHz": 188, "highest_NQR_line_MHz": 30.6}, "Sb": {"Vzz_1e21_V_per_m2": 7.24, "asymmetry": 0.34, "isotope": "121Sb", "quadrupole_coupling_size_MHz": 95.0, "highest_NQR_line_MHz": 27.9}}}, "structure": {"cell": {"a": 4.821, "b": 7.353, "c": 6.734}, "sites": [["Rb", "1a", 0, 0, 0], ["Rb", "1d", 0.5, 0.5, 0.2155], ["Li", "2g", 0, 0.1893, 0.5109], ["Li", "2h", 0.5, 0.3047, 0.6962], ["Bi", "1b", 0, 0.5, 0.7677], ["Sb", "1c", 0.5, 0, 0.4484]], "relaxed_in": "r²SCAN+rVV10", "starting_structure": "a calculated one from the Open Quantum Materials Database"}, "ground_state": {"method": "r²SCAN+rVV10", "program": "dft", "energy_above_hull_meV_per_atom": 1, "magnetic_order": "none"}, "notes_on_the_results": {"notes": ["By Löwdin's projections, Bi's p orbital along the axis of Vzz holds 1.60 electrons, and the two across it 1.62 each on average. These counts move charge from anions to cations, so they compare only between sites with like neighbours, and to about 0.03 electron. In our tests an imbalance of under 0.2 electron followed the gradient poorly.", "Where the asymmetry is near 1, Vzz's sign and axis say little."]}, "run_times": {"this_property": ["r²SCAN+rVV10 single point with electric field gradients (8 atoms, 160 k-points, 800 eV cutoff): 91 s on 4 vCPUs (Intel Xeon).", "r²SCAN+rVV10 single point (8 atoms, 160 k-points): 36 s on 4 vCPUs (Intel Xeon).", "Together these used 8.5 vCPU-minutes."]}}